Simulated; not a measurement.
{"formula": "FeS2O6", "space_group": "P-1", "property": "band gap and magnetic moments under pressure", "method": {"name": "r²SCAN+U (U = 2.5 eV on Fe), from cells of slightly less and more volume with the shape and atoms relaxed, at 0 K", "program": "dft", "known_error": "In our tests of r²SCAN on nine mostly stiff crystals without moments, the gap's dE/d ln V was on average 1.0 eV from the measured one and its dE/dP 7 meV per GPa, though a soft crystal's error per GPa can be many times that, and those tests say nothing of a magnet's slopes."}, "notes": ["The remaining notes are on the crystal's structure and ground state.", "In our tests on oxides, the gap in r²SCAN with a U missed measured ones by 0.5 eV on average, and was about as often too wide as too narrow.", "r²SCAN+U can choose the wrong magnetic order, or give one to a crystal that really has none."], "caution": "Some of these results are doubtful; see the notes after them.", "values": {"gap_slope_with_pressure_meV_per_GPa": -18.6, "gap_slope_with_log_volume_eV": 0.57, "least_direct_gap_slope_with_log_volume_eV": 0.56, "log_moment_slope_with_log_volume": 0.01, "hydrostatic_bulk_modulus_GPa": 30.7}, "structure": {"cell": {"a": 6.4, "b": 6.517, "c": 6.79, "alpha": 94.1, "beta": 113.14, "gamma": 90.17}, "sites": [["Fe", "2i", 0.1126, 0.3531, 0.2089], ["S", "2i", 0.0712, 0.8602, 0.2977], ["S", "2i", 0.3385, 0.6282, 0.6704], ["O", "2i", 0.0383, 0.6727, 0.144], ["O", "2i", 0.1678, 0.0292, 0.2264], ["O", "2i", 0.2036, 0.7051, 0.7891], ["O", "2i", 0.2457, 0.4326, 0.5461], ["O", "2i", 0.3372, 0.7906, 0.5126], ["O", "2i", 0.4228, 0.3817, 0.1864]], "relaxed_in": "r²SCAN+U (U = 2.5 eV on Fe)", "starting_structure": "a calculated one from the Alexandria database"}, "ground_state": {"method": "r²SCAN+U", "program": "dft", "energy_above_hull_meV_per_atom": 71, "band_gap_eV": 3.14, "magnetic_order": "antiferromagnetic"}, "notes_on_the_results": {"notes": ["With 2% less and more volume (steps of 0.02 in ln V), and the shape and atoms relaxed, in the same magnetic order, the pressure changes by +0.64 and −0.59 GPa, which is a bulk modulus of 30.7 GPa. Each 1% of volume changes a by 0.15%, b by 0.35% and c by 0.60%, and the angles too.", "The r²SCAN+U gap changes by −12 meV when squeezed and by +11 meV when stretched, so dE/d ln V is 0.57 eV and dE/dP is −18.6 meV per GPa.", "The gap stays direct, so the least direct gap has nearly the same slope.", "The integral of the spin density's size, which is 0.44 μB per atom, changes by −0.02% when squeezed and by +0.02% when stretched, so d ln m/d ln V is 0.01.", "A slope of under 1 eV in the volume is within the method's error, so even its sign is unsure."]}, "run_times": {"this_property": ["r²SCAN+U relaxation in a fixed cell, 9 runs (36 atoms, 96 k-points, spin-polarised): from 1.9 min (4 steps) to 4.8 min (8 steps) on 16 vCPUs (AMD EPYC), summing to 32 min.", "r²SCAN+U single point with band energies, 3 runs (36 atoms, 96 k-points, bands at 81 k-points, spin-polarised): 76 s to 1.7 min each on 16 vCPUs (AMD EPYC), summing to 4.4 min.", "Together these used 9.6 vCPU-hours."]}}